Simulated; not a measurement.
{"formula": "La4MgAg", "space_group": "P4/mmm", "property": "Bader charges", "method": {"name": "r²SCAN, with Bader's analysis of the density", "program": "our DFT code", "known_error": "In our tests on over 100 crystals, our DFT code's and VASP's mean charges of an element differed by 0.01 e in the median, and by about 0.3 e at most, in perchlorates, where our DFT code's match a calculation with all the electrons."}, "notes": ["Sites are numbered by element in the order of the structure's list, and are given only where an element's atoms differ by 0.05 e or more.", "A Bader charge is not an oxidation state: in a salt it's usually smaller, and in an alloy it also counts how the atoms share the space.", "Our own script averages the atoms' charges, and gives any maximum of the density on a bond between two like atoms of a non-metal or metalloid to those atoms.", "Electrons between the atoms, as in an electride, count as an atom's unless the density has a maximum there.", "The remaining notes are on the crystal's structure and ground state.", "r²SCAN can give a metal moments that are too large, or that the real one lacks, and can choose the wrong order."], "structure": {"cell": {"a": 3.883, "c": 12.933}, "sites": [["La", "2g", 0, 0, 0.358], ["La", "2h", 0.5, 0.5, 0.1592], ["Mg", "1a", 0, 0, 0], ["Ag", "1d", 0.5, 0.5, 0.5]], "relaxed_in": "r²SCAN", "starting_structure": "a calculated one from the Alexandria database"}, "values": {"mean_charges_e": {"La": 0.52, "Mg": -0.65, "Ag": -1.43}, "charges_of_unlike_sites_e": {"La1": 0.71, "La2": 0.34}, "mean_basin_volumes_Å3": {"La": 33.1, "Mg": 30.1, "Ag": 32.5}, "electrons_outside_the_atoms_per_formula_unit": 0.02}, "ground_state": {"method": "r²SCAN", "program": "our DFT code", "energy_above_hull_meV_per_atom": 12, "magnetic_order": "ferromagnetic", "kind_of_order_is_decided_in_this_method": false}, "notes_on_the_results": {"notes": ["The density has maxima away from the nuclei, whose 0.02 electrons per formula unit belong to no atom."]}, "run_times": {"this_property": ["Our DFT code, r²SCAN single point with Bader charges (6 atoms, 484 k-points, spin-polarised): 71 s on 4 vCPUs (AMD EPYC)."]}}